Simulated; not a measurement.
{"material": "amorphous Si₆₄C₁₇N₁₁O₈ at 2.235 g/cm³", "family": "covalent amorphous films", "design": {"base": "Si", "second": "C", "second_percent": 17, "third": "N", "third_percent": 11, "fourth": "O", "fourth_percent": 8, "packing": 88}, "nominal_atomic_percent": {"C": 17.0, "N": 11.0, "O": 8.0, "Si": 64.0}, "method": "One cell of this glass, which learned potentials quenched from the melt and DFT then relaxed. One cell's values scatter about the glass's. Springs hindered gas molecules from forming while it was hot, and O from bonding to C or H. The density is an input. So fast a quench leaves far more dangling bonds than a real film has, and the composition may really crystallise or unmix. VASP then calculated the cells in r²SCAN+rVV10 at one k-point, without spin. A cell counts as relaxed if no force is over 0.15 eV/Å. A learned potential proposes how the ions follow a strain or a field, and directions in which it slides are pinned. That can leave one cell's modulus a fifth too high. The moduli are Voigt's averages, an upper bound. Neighbours are counted within 0.4 Å of the sum of their covalent radii but not across four-membered rings, and their means are over the atoms other than hydrogen. The mean bond length averages each kind of bond's median, and leaves out bonds to hydrogen. The formation energy is from the elements' crystals and molecules, whose runs had their own cutoff and k-meshes, with no correction. The electrons' responses are plain r²SCAN's. The spectrum is of independent electrons on a finer mesh, with the empty bands raised by HSE06's shift. The index is at 633 nm, from ε∞ in a finite field, with that spectrum's dispersion. A defect's absorption can pull a cell's index below √ε∞.", "check_against_measurements": {"summary": "Against measurements on deposited films, at their measured densities, this method's mean error, and its root-mean-square error in a change, were: Young's modulus 15% high and 31% (9 cases, and 4 with no value); index 31% high and 76% (10 cases, and 7 with no value); dielectric constant κ 4% low and 23% (13 cases, and 1 with no value). Over amorphous materials of all sorts, they were 1% high and 2% for 50 bond lengths, and 1% high and 13% for 53 coordination numbers. The index did no better than predicting no change. No formation energy or thermal conductivity was compared.", "properties": {"Young's modulus": {"bar": "missed, with an error in a change of 31%, against a bar of 22% and 143% for predicting no change", "least_change_taken_as_resolved": "37%"}, "dielectric constant κ": {"bar": "missed, with an error in a change of 23%, against a bar of 15% and 40% for predicting no change", "least_change_taken_as_resolved": "27%"}, "mean bond length": {"bar": "missed, with an error in a change of 2.7% among films, against a bar of 2% and 22% for predicting no change", "least_change_taken_as_resolved": "4%"}, "mean coordination number": {"bar": "missed, with an error in a change of 13% (15% among films), against a bar of 10% and 69% for predicting no change", "least_change_taken_as_resolved": "17%"}}, "failed": {"refractive index": "an error in a change of 76%, against a bar of 3.5% and 18% for predicting no change"}}, "atoms_in_the_cell": {"C": 17, "N": 10, "O": 8, "Si": 63}, "density_g_per_cm3": 2.235, "youngs_modulus_gpa": 126.711, "mean_coordination": 3.592, "mean_bond_length_angstrom": 2.067, "formation_energy_ev_per_atom": -0.253, "pressure_gpa": -8.087, "bulk_modulus_gpa": 59.622, "shear_modulus_gpa": 55.294, "hse06_gap_between_levels_at_gamma_ev": 0.569, "failures": ["It gave no response to a field. Its ε∞ was very uneven or far too large, as a level in the gap can make it, and is left out."], "structure_from_the_learned_potential": {"cubic_cell_side_angstrom": 11.853, "positions_angstrom": {"C": [[10.179, 2.39, 4.681], [5.504, 11.549, 1.853], [3.609, 2.579, 7.018], [0.541, 2.179, 2.693], [11.39, 0.813, 7.162], [10.2, 8.555, 1.992], [4.687, 0.27, 5.101], [2.402, 5.142, 9.674], [8.062, 4.139, 0.827], [2.322, 11.771, 8.658], [1.97, 8.591, 8.335], [3.033, 9.63, 1.671], [6.878, 11.306, 11.133], [1.282, 9.912, 11.009], [0.974, 2.666, 8.857], [5.4, 0.262, 8.275], [2.391, 2.845, 0.114]], "N": [[10.324, 11.57, 2.838], [9.026, 1.803, 10.947], [3.625, 0.066, 11.508], [3.238, 10.028, 6.351], [1.604, 0.009, 4.845], [2.643, 0.691, 2.161], [10.055, 10.997, 11.721], [4.255, 9.801, 9.828], [3.65, 2.272, 9.734], [5.487, 2.244, 0.054]], "O": [[9.954, 2.234, 1.728], [7.655, 1.336, 1.295], [9.002, 11.751, 9.021], [0.557, 0.493, 0.362], [8.109, 10.341, 1.655], [11.588, 0.133, 9.797], [2.784, 2.371, 4.376], [5.948, 9.869, 6.663]], "Si": [[4.149, 5.813, 9.163], [11.744, 11.248, 11.223], [10.144, 8.59, 3.922], [3.855, 8.351, 8.71], [6.055, 6.403, 2.762], [3.827, 1.215, 8.355], [11.426, 7.225, 5.358], [0.679, 0.866, 8.663], [3.67, 11.34, 1.396], [0.838, 6.331, 3.561], [10.017, 4.211, 3.985], [11.44, 2.502, 6.252], [8.629, 1.893, 5.815], [9.734, 10.442, 1.537], [11.309, 3.801, 8.462], [5.937, 0.504, 3.614], [8.264, 5.169, 2.495], [8.134, 5.437, 7.16], [2.528, 4.461, 1.192], [0.375, 4.156, 2.529], [4.849, 7.668, 4.457], [6.635, 10.178, 0.936], [6.294, 0.82, 0.572], [5.564, 11.053, 9.723], [3.89, 1.842, 11.357], [8.727, 2.42, 0.705], [1.722, 8.946, 0.728], [7.791, 11.767, 5.047], [8.07, 4.98, 9.528], [4.853, 3.973, 7.463], [1.472, 1.567, 1.174], [1.684, 6.144, 11.154], [6.018, 5.684, 10.677], [4.614, 8.932, 6.531], [6.883, 3.672, 6.169], [10.091, 10.842, 4.478], [9.19, 5.413, 11.659], [8.791, 0.04, 10.665], [2.239, 3.277, 10.065], [9.266, 2.84, 9.506], [6.576, 7.684, 0.788], [3.19, 10.989, 4.93], [5.888, 11.532, 6.571], [1.949, 10.283, 7.466], [2.835, 10.852, 10.281], [1.765, 3.203, 7.127], [1.866, 1.263, 3.636], [5.79, 3.063, 4.022], [10.674, 1.475, 2.979], [2.584, 7.256, 4.745], [4.79, 4.488, 2.307], [10.077, 5.428, 5.989], [9.574, 1.06, 7.898], [1.013, 8.286, 9.961], [3.321, 9.209, 3.428], [11.522, 5.441, 0.471], [8.858, 7.251, 1.329], [0.253, 11.342, 5.959], [1.315, 5.315, 8.065], [6.117, 3.934, 0.439], [4.129, 2.065, 5.28], [1.471, 7.37, 6.916], [11.848, 7.565, 1.664]]}}, "structure_relaxed_by_dft": {"cubic_cell_side_angstrom": 11.853, "positions_angstrom": {"C": [[10.184, 2.523, 4.736], [5.515, 11.521, 1.854], [3.617, 2.534, 7.012], [0.536, 2.18, 2.705], [11.381, 0.796, 7.167], [10.194, 8.496, 2.033], [4.69, 0.251, 5.097], [2.414, 5.138, 9.714], [8.042, 4.127, 0.774], [2.312, 11.754, 8.668], [1.967, 8.584, 8.341], [3.021, 9.607, 1.668], [6.896, 11.286, 11.144], [1.27, 9.893, 11.013], [0.971, 2.643, 8.886], [5.408, 0.263, 8.292], [2.399, 2.835, 0.123]], "N": [[10.309, 11.557, 2.912], [9.038, 1.79, 10.959], [3.635, 0.052, 11.495], [3.252, 10.015, 6.355], [1.601, 11.845, 4.845], [2.634, 0.67, 2.157], [10.057, 10.988, 11.763], [4.249, 9.792, 9.818], [3.658, 2.273, 9.72], [5.487, 2.221, 0.055]], "O": [[9.931, 2.23, 1.766], [7.656, 1.325, 1.299], [8.99, 11.714, 9.041], [0.556, 0.513, 0.342], [8.116, 10.323, 1.718], [11.578, 0.098, 9.796], [2.798, 2.367, 4.356], [5.975, 9.873, 6.682]], "Si": [[4.15, 5.804, 9.198], [11.742, 11.233, 11.236], [10.014, 8.414, 4.015], [3.848, 8.338, 8.73], [6.074, 6.368, 2.766], [3.8, 1.165, 8.359], [11.613, 7.327, 5.393], [0.672, 0.845, 8.675], [3.67, 11.324, 1.397], [0.91, 6.359, 3.568], [9.968, 4.338, 3.974], [11.425, 2.533, 6.318], [8.631, 1.961, 5.864], [9.747, 10.424, 1.587], [11.319, 3.765, 8.478], [5.955, 0.466, 3.625], [8.271, 5.153, 2.427], [7.781, 5.878, 7.021], [2.582, 4.468, 1.171], [0.366, 4.161, 2.523], [4.936, 7.731, 4.432], [6.675, 10.166, 0.933], [6.303, 0.795, 0.57], [5.569, 11.045, 9.746], [3.89, 1.829, 11.353], [8.73, 2.412, 0.707], [1.747, 8.878, 0.689], [7.808, 11.818, 5.099], [8.135, 5.005, 9.396], [4.927, 3.816, 7.564], [1.471, 1.564, 1.174], [1.71, 6.143, 11.21], [6.058, 5.644, 10.661], [4.64, 8.928, 6.558], [6.992, 3.768, 6.115], [10.016, 10.779, 4.535], [9.181, 5.436, 11.57], [8.795, 0.019, 10.692], [2.233, 3.269, 10.086], [9.295, 2.826, 9.509], [6.574, 7.652, 0.755], [3.192, 10.962, 4.924], [5.9, 11.535, 6.589], [1.96, 10.279, 7.471], [2.823, 10.831, 10.284], [1.778, 3.178, 7.148], [1.862, 1.252, 3.634], [5.818, 3.041, 4.032], [10.662, 1.492, 3.024], [2.708, 7.179, 4.759], [4.797, 4.457, 2.339], [9.577, 6.217, 5.409], [9.591, 1.036, 7.937], [0.942, 8.272, 9.939], [3.353, 9.172, 3.416], [11.52, 5.412, 0.445], [8.868, 7.225, 1.279], [0.232, 11.328, 5.952], [1.324, 5.281, 8.094], [6.106, 3.909, 0.431], [4.129, 2.039, 5.272], [1.577, 7.316, 6.935], [11.838, 7.509, 1.635]]}}, "run_times": ["melt and quenches on learned NEPs in LAMMPS, and an anneal on PET-MAD-S 1.6, 6 runs (98 to 102 atoms): 3,276 to 4,859 s each on 4 vCPUs (AMD EPYC).", "r²SCAN+rVV10 relaxation in VASP, 6 runs (98 to 102 atoms): 508 to 2,044 s each on 16 vCPUs (AMD EPYC, Intel Xeon).", "r²SCAN response to a field in VASP, 3 runs (98 to 102 atoms): 1,955 to 2,944 s each on 16 vCPUs (AMD EPYC).", "r²SCAN response to a field in VASP (again, by damped steps, as the Born charges had missed their sum rule), 2 runs (98 atoms): 3,477 to 3,913 s each on 16 vCPUs (AMD EPYC, Intel Xeon).", "r²SCAN+rVV10 force constants in VASP, 3 runs (98 to 102 atoms): 808 to 953 s each on 16 vCPUs (AMD EPYC).", "r²SCAN+rVV10 elastic constants in VASP, 6 runs (98 to 102 atoms): 872 to 1,502 s each on 16 vCPUs (AMD EPYC, Intel Xeon).", "HSE06 levels in VASP, 4 runs (98 to 102 atoms): 105 to 162 s each on 16 vCPUs (AMD EPYC, Intel Xeon).", "r²SCAN optical spectrum in VASP, 4 runs (98 to 102 atoms): 547 to 1,128 s each on 16 vCPUs (AMD EPYC).", "r²SCAN response to a field in VASP, with no result: 60 s on 16 vCPUs (Intel Xeon)."]}